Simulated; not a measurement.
{"series": "Responses to fields and strains: HfO2 with 4 Y on cation sites and 2 anion vacancies, in a cell of 32 formula units, as a (001) film", "what_changes": "the strain", "about": "These values are gathered from the members' own records, and the series may have further members that aren't given here. A pair of members is compared in the methods that have both. The methods disagree on it if two put it in opposite orders, each by more than any stated margin, and it's otherwise too close to tell if one is within that margin. Signs are counted likewise. A percentage is null where the mean size is within the margin. Agreement between methods doesn't show that they're right.", "quantities": [{"quantity": "the polar phase's static permittivity normal to the film", "methods_and_checks": ["DFT, for one domain at 0 K, from structures that the learned potential PET-MAD proposed. Each functional has its own relaxations. Against measurements, the static permittivity of stress-free cells in r²SCAN+rVV10 had errors of −31 to +145% (8 values) in HfO2 and its alloys and −11 to +27% (6 values) in ZrO2 and its alloys."], "agreement": {"margin": 0.2, "all methods": {"on_each_pair's_order": {"agree": 0, "disagree": 3}}, "PBEsol against r²SCAN+rVV10": {"on_each_pair's_order": {"agree": 3, "disagree": 0}, "mean_difference": 1.53, "mean_absolute_difference_as_percent_of_the_mean_size": 6.3}, "LDA against r²SCAN+rVV10": {"on_each_pair's_order": {"agree": 0, "disagree": 3}, "mean_difference": 0.467, "mean_absolute_difference_as_percent_of_the_mean_size": 5.2}, "r²SCAN against r²SCAN+rVV10": {"on_each_pair's_order": {"agree": 0, "disagree": 1}, "mean_difference": 0.15, "mean_absolute_difference_as_percent_of_the_mean_size": 1.5}}}, {"quantity": "the polar phase's e33, in C/m²", "methods_and_checks": ["DFT, for one domain at 0 K, from structures that the learned potential PET-MAD proposed. Each functional has its own relaxations. Signs are for an axis along the polarisation, as counted from the fluorite structure. This quantity wasn't checked against measurements in HfO2 or ZrO2."]}, {"quantity": "the polar phase's d33 with its plane clamped, in pm/V", "methods_and_checks": ["DFT, for one domain at 0 K, from structures that the learned potential PET-MAD proposed. Each functional has its own relaxations. Signs are for an axis along the polarisation, as counted from the fluorite structure. This quantity wasn't checked against measurements in HfO2 or ZrO2."]}, {"quantity": "the monoclinic phase's static permittivity normal to the film, with its long axis (when stress-free) along the film's normal and its twofold axis in the film's plane", "methods_and_checks": ["DFT, for one domain at 0 K, from structures that the learned potential PET-MAD proposed. Each functional has its own relaxations. Against measurements, the static permittivity of stress-free cells in r²SCAN+rVV10 had errors of −31 to +145% (8 values) in HfO2 and its alloys and −11 to +27% (6 values) in ZrO2 and its alloys."], "agreement": {"margin": 0.2, "all methods": {"on_each_pair's_order": {"agree": 0, "disagree": 0, "too_close_to_tell": 1}}, "r²SCAN against r²SCAN+rVV10": {"on_each_pair's_order": {"agree": 0, "disagree": 0, "too_close_to_tell": 1}, "mean_difference": 0.4, "mean_absolute_difference_as_percent_of_the_mean_size": 2.7}, "PBEsol against r²SCAN+rVV10": {"on_each_pair's_order": {"agree": 0, "disagree": 0, "too_close_to_tell": 1}, "mean_difference": 0.75, "mean_absolute_difference_as_percent_of_the_mean_size": 5.1}, "LDA against r²SCAN+rVV10": {"on_each_pair's_order": {"agree": 0, "disagree": 0, "too_close_to_tell": 1}, "mean_difference": -0.05, "mean_absolute_difference_as_percent_of_the_mean_size": 0.3}}}, {"quantity": "the tetragonal phase's static permittivity normal to the film, with its fourfold axis in the film's plane"}]}